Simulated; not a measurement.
{"formula": "CaTe2O5", "space_group": "P2_1/c", "property": "point defect", "of": {"defect": "interstitial H"}, "method": {"name": "r²SCAN supercell at one k-point, searched from several starting structures in PBEsol, corrected for its size, and set against HSE06's band edges", "program": "VASP 6.6.1, with our DFT code for the band edges and the permittivity, and pydefect 0.10.1 for the correction", "known_error": "Hydrogen's levels were 0.07 eV from measured ones on average in eight semiconductors, though in wide gaps it came out deep where a shallow state is also seen; formation energies were 0.5 eV off for Schottky and Frenkel pairs, nearly all in halides, and a like calculation of neutral oxygen vacancies was 0.8 eV off."}, "notes": ["Charges from +1 to −1 were calculated, in a supercell of 64 atoms whose images lie 11.1 Å apart. There, at one mean-value k-point, away from Γ, VASP relaxed ten defect structures with PBEsol, and then, with r²SCAN, the best at each charge that the defect held. A relaxation stops, often at its first step in the second functional, once it is predicted to gain under 4 meV more in the first or 8 meV in the second, and that gain is counted. One that runs out of steps may have up to 50 meV left. The size correction (after Kumagai and Oba) uses a static permittivity of 8.5 to 19.4 by axis.", "Only its likeliest places were calculated, so a lower one may have been missed. Only the nearest neighbours are listed, so longer bonds may be left out. HSE06 often makes so wide a gap too narrow, by a few tenths of an eV or, in the widest, by over 2 eV, so levels may lie further from one edge or both than is given, and one just inside the true gap may be missed. The edges' error also passes into the formation energies of charged states, and of those with a shallow or localised carrier.", "The remaining notes are on the crystal's structure and ground state.", "The gap in r²SCAN is typically 20 to 30% too narrow, by our tests."], "caution": "Some of these results are doubtful; see the notes after them.", "structure": {"cell": {"a": 9.469, "b": 5.735, "c": 11.093, "beta": 114.76}, "sites": [["Ca", "4e", 0.0221, 0.2012, 0.1396], ["Te", "4e", 0.2612, 0.6809, 0.2215], ["Te", "4e", 0.3492, 0.143, 0.4901], ["O", "4e", 0.1171, 0.6428, 0.5866], ["O", "4e", 0.1391, 0.511, 0.2855], ["O", "4e", 0.2043, 0.522, 0.8453], ["O", "4e", 0.2253, 0.0883, 0.5977], ["O", "4e", 0.4779, 0.6066, 0.0909]], "relaxed_in": "r²SCAN", "starting_structure": "a measured one from the Crystallography Open Database"}, "values": {"host_band_gap_eV": 4.72, "stable_charges": [1, -1], "transition_levels": [{"charges": "+1/-1", "above_valence_band_eV": 3.29, "below_conduction_band_eV": 1.42}], "formation_energy_with_fermi_level_at_valence_band_top_eV": {"+1": -1.71, "0": 1.98, "-1": 4.88}, "formation_energy_with_fermi_level_in_mid_gap_eV": 0.65, "growth_for_these_energies": {"favours_the_defect": "most", "chemical_potentials_from_elements_at_0_K_eV": {"H": -0.72}, "in_equilibrium_with": ["elemental Te", "solid CaTeO₃·H₂O (structure by analogy)", "solid CaTeO₃·6H₂O (structure by analogy)"]}, "capture_of_a_carrier": {"charge_before": -1, "captures": "hole", "zero_phonon_line_eV": 2.9, "relaxation_energy_eV": 1.87, "mean_phonon_energy_meV": null, "huang_rhys_factor": null, "classical_barrier_to_nonradiative_capture_eV": null, "emission_peak_if_radiative_eV": 1.03, "emission_width_at_300_K_eV": 0.78}}, "ground_state": {"method": "r²SCAN", "program": "our DFT code", "energy_above_hull_meV_per_atom": 0, "magnetic_order": "none"}, "notes_on_the_results": {"notes": ["Aligned by the mean electrostatic potential, HSE06's valence-band top lies 0.56 eV below r²SCAN's, and its conduction-band bottom 0.28 eV above r²SCAN's, whose gap is 3.87 eV with the supercell's settings. These values leave out spin–orbit coupling, which hardly changes the ground state's gap. Unless it is said below, a deep level stays put while those edges move, so its depth changes by that edge's shift.", "The level (+1/−1) takes more than one electron at once (negative U), and there the charge 0 lies 0.39 eV higher.", "At a charge of +1, it has 1 O at 1.02 Å. At a charge of −1, it has 1 Te at 1.77 Å.", "At a charge of −1 the defect can capture a hole from the valence-band top, which frees 2.90 eV. The atoms then rearrange, by 7.9 amu^½ Å in mass-weighted distance, and give 1.87 eV to phonons, so the emission peaks at 1.03 eV. Of that relaxation, 0.30 eV is the correction for the cell's size, mostly for the ions' polarisation beyond it. The motion and its forces are only those within the cell. An atom moves by 1.5 Å or more, so that distance is too long if a like site lies nearer. By the forces that set off that motion, the phonons' mean energy is 32 meV, and so the Huang–Rhys factor is 58. That makes the band 0.58 eV wide at half its height in the cold, and 0.78 eV at 300 K. The two states' parabolas cross 0.14 eV up, which is the classical barrier to capture without light. Any error in HSE06's gap passes into these energies. This capture is at the level (0/−1), 2.90 eV above the valence-band top and 1.81 eV below the conduction-band bottom. That isn't among the levels above, since the state at a charge of 0 misses being stable by 0.39 eV where it comes nearest. In that state, with one unpaired electron and 56% of the atoms' spin on one Te, it has 1 O at 1.00 Å. One pair of parabolas doesn't describe so long a move, so the phonons' energy, the Huang–Rhys factor and the barrier can't be trusted. The hole is taken from its band's edge, though by this method it first traps itself in this crystal, by 0.78 eV, which would lower the zero-phonon line by as much. In our tests in GaN, this method's emission peaks were 0.15 to 0.9 eV too low.", "H₂ and O₂ are taken as no richer than at 1000 K and 1 bar, and all else is at 0 K. Steam and hydrogen's other gaseous compounds are counted only as solids at 0 K, so in a crystal that hydrogen reduces easily the true formation energy is higher. With the Fermi level less than 1.71 eV above the valence-band top its energy is below zero, so it would form until it had pushed the Fermi level back."]}, "run_times": {"this_property": ["Our DFT code, r²SCAN single point (32 atoms, 16 k-points): 23 s on 4 vCPUs (Intel Xeon 6975P-C).", "Our DFT code, HSE06 single point with band energies (32 atoms, 12 k-points, bands at 1 k-point): 3.1 min on 16 vCPUs (AMD EPYC).", "Our DFT code, r²SCAN single point with band energies (32 atoms, 45 k-points, bands at 4 k-points): 37 s on 16 vCPUs (Intel Xeon).", "Our DFT code, r²SCAN DFPT Γ-point phonons, permittivity and Born charges with their ground state (32 atoms, 16 k-points, further k-points of its own for the field's response): 2.4 min on 16 vCPUs (Intel Xeon).", "pydefect, finite-size charge corrections, 11 runs: 2 to 3 s each on 4 vCPUs (AMD EPYC), summing to 30 s.", "Its runs, timed or not, include those on the perfect crystal, and any on an element, but not those behind its hull of competing phases."]}}